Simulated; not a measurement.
{"formula": "MgTiSiO5", "space_group": "P1", "property": "band gap", "method": {"name": "HSE06, without phonons or spin–orbit coupling, but for the values that name the coupling", "program": "dft"}, "notes": ["Coordinates of k are in the reciprocal axes of the conventional cell."], "values": {"band_gap_eV": 4.59, "gap_type": "indirect", "valence_top_at": "zone-boundary point k = (0, 0.5, 0)", "conduction_bottom_at": "Γ", "least_direct_gap_eV": 4.64, "least_direct_gap_at": "Γ", "band_gap_with_spin_orbit_eV": 4.58}, "structure": {"cell": {"a": 5.16, "b": 5.388, "c": 6.988, "alpha": 105.23, "beta": 101.95, "gamma": 107.97}, "sites": [["Mg", "1a", 0, 0, 0], ["Mg", "1a", 0.3182, 0.5841, 0.4117], ["Ti", "1a", 0.6572, 0.2934, 0.2123], ["Ti", "1a", 0.6632, 0.2889, 0.7128], ["Si", "1a", 0.3476, 0.615, 0.9472], ["Si", "1a", 0.972, 0.9682, 0.4614], ["O", "1a", 0.0605, 0.4969, 0.7493], ["O", "1a", 0.2602, 0.0851, 0.6576], ["O", "1a", 0.3502, 0.4279, 0.102], ["O", "1a", 0.3545, 0.9152, 0.0861], ["O", "1a", 0.5616, 0.3636, 0.4515], ["O", "1a", 0.6319, 0.6474, 0.8722], ["O", "1a", 0.6882, 0.9348, 0.5368], ["O", "1a", 0.7587, 0.219, 0.9557], ["O", "1a", 0.9648, 0.6685, 0.3206], ["O", "1a", 0.9688, 0.1569, 0.3077]], "relaxed_in": "r²SCAN", "starting_structure": "a calculated one from the Alexandria database"}, "ground_state": {"method": "r²SCAN", "program": "dft", "energy_above_hull_meV_per_atom": 57, "band_gap_eV": 3.31, "magnetic_order": "none"}, "notes_on_the_results": {"notes": ["The gap with spin–orbit coupling is HSE06's, less the 0.01 eV that the coupling takes from the gap in r²SCAN on this structure."], "on_the_method": {"known_error": "In our tests on 35 oxides of early transition metals to which it gave over 4 eV, HSE06's gap was always wider than the measured one, mostly an edge of absorption, by 1.0 eV on average."}}, "run_times": {"this_property": ["HSE06 single point with band energies (16 atoms, 36 k-points, bands at 9 k-points): 15 s on 16 vCPUs (AMD EPYC).", "r²SCAN+SOC single point with band energies (16 atoms, 64 k-points, with a search for the band edges over many further k-points): 34 s on 16 vCPUs (AMD EPYC).", "Together these used 13 vCPU-minutes.", "Of these, the runs added for a study of the band edges with spin–orbit coupling (methods run: r²SCAN+SOC) used 9.1 vCPU-minutes.", "A calculation may also rest on runs that weren't added for it."]}}